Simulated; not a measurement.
{"formula": "CuAsO4", "space_group": "I4_1md", "property": "relaxed structure and formation energy", "method": {"name": "r²SCAN", "program": "dft", "known_error": "On oxides and halides in our tests, it missed measured formation enthalpies by 0.07 eV per atom and volumes by 1% on average. Its competing phases and elements may have used any of our builds. Put on one zero, their energies agreed within 0.13 meV per atom in nine of ten, but about one magnetic run in fifty ended in another state."}, "notes": ["A learned potential took the relaxation's first steps, and DFT finished it. No distortion of lower symmetry was looked for, except any that an order of spins or orbitals brings, so the crystal may be unstable against one.", "The hull is built from a list of measured and predicted phases of these elements, in the same method. Most of those were relaxed by a learned potential and then loosely by DFT, which in a few left the potential's cell as it was.", "In our tests the cohesive energies of 22 transition metals missed by 0.4 eV per atom on average, and a compound carries its elements' errors in proportion.", "A label such as O1 counts that element's sites, in the structure's order.", "The formation energy is relative to fcc Cu, black As (not its usual form) and O₂ molecules.", "Its gap is called direct or indirect in the zone of the magnetic cell, which is twice as large as the crystal's primitive cell and folds its bands.", "r²SCAN can choose the wrong magnetic order, or give one to a crystal that really has none."], "caution": "Some of these results are doubtful; see the notes after them.", "values": {"formation_energy_eV_per_atom": -0.948, "energy_above_hull_meV_per_atom": 72, "cohesive_energy_eV_per_atom": 3.97, "band_gap_eV": 0.39, "gap_is_direct": false, "least_direct_gap_eV": 0.43, "density_g_per_cm3": 5.96, "volume_Å3_per_atom": 9.4, "magnetic_order": "antiferromagnetic", "kind_of_order_is_decided_in_this_method": true, "net_moment_μB_per_formula_unit": 0.0, "dimensions_of_bonding": 3, "is_polar": true, "nearest_neighbours_Å": {"As–O": 1.79, "Cu–O": 1.9}, "neighbours": {"Cu": "6 O (2 at 1.90, 2 at 1.93 and 2 at 1.98 Å) [CuO₆ octahedron, angles 74 to 104°]", "As": "6 O (2 at 1.79, 2 at 1.84 and 2 at 1.93 Å) [AsO₆ octahedron, angles 81 to 98°]", "O1": "1 As at 1.79 Å and 2 Cu at 1.90 and 1.93 Å", "O2": "2 As at 1.84 and 1.93 Å and 1 Cu at 1.98 Å"}, "shortest_distances_of_other_pairs_Å": {"Cu–Cu": 3.44}, "lowest_mixture_of_other_formulas": [{"formula": "Cu3(AsO4)2", "space_group": "P-1", "share_of_atoms": 0.542, "formation_energy_eV_per_atom": -1.077, "structure_is_from": "the Materials Project"}, {"formula": "CuAs2O6", "space_group": "C2/m", "share_of_atoms": 0.375, "formation_energy_eV_per_atom": -1.157, "structure_is_from": "Alexandria"}, {"formula": "O2", "space_group": "C2/m", "share_of_atoms": 0.083, "formation_energy_eV_per_atom": -0.028, "structure_is_from": "the Materials Project"}], "energy_above_that_mixture_meV_per_atom": 72}, "structure": {"cell": {"a": 6.245, "c": 5.788}, "sites": [["Cu", "4a", 0, 0, 0], ["As", "4a", 0, 0, 0.4857], ["O", "8b", 0, 0.1913, 0.2561], ["O", "8b", 0, 0.1908, 0.7276]], "relaxed_in": "r²SCAN", "before_relaxation": {"source": "a calculated one from the Alexandria database", "space_group": "I4_1md", "cell": {"a": 6.452, "c": 5.792}, "sites": [["Cu", "4a", 0, 0, 0], ["As", "4a", 0, 0, 0.4874], ["O", "8b", 0, 0.1856, 0.2509], ["O", "8b", 0, 0.1882, 0.7297]]}}, "notes_on_the_results": {"notes": ["Through its 6 O, Cu shares edges with 2 As, and corners with 4 Cu (Cu–O–Cu 128°) and 4 As. Through its 6 O, As shares edges with 2 Cu, and corners with 4 Cu and 4 As (As–O–As 132°).", "Another structure of this formula, one built by analogy with a form of AuAsO₄, in space group C2/c, lies 15 meV per atom below the crystal. That structure has a formation energy of −0.963 eV per atom and 13.5 Å³ per atom, and is listed with 12 atoms in its primitive cell. On its own mesh of k-points, that structure's gap is 1.3 eV in r²SCAN.", "In its magnetic order, a distortion shifts atoms by up to 0.02 Å, which is averaged out in the structure that is given.", "Without a U, the gap in r²SCAN of a compound with moments on an open d shell can be several times too narrow."]}, "run_times": {"relaxation_and_ground_state": ["The learned potential PET-MAD, first guess at the structure, which DFT may not use (12 atoms): 11 s on 4 vCPUs (AMD EPYC).", "r²SCAN single point, 5 runs (12 atoms): from 7 s (72 k-points, spin-polarised) to 27 s (7×7×7 k-mesh, spin-polarised) on 4 vCPUs (AMD EPYC), summing to 62 s.", "r²SCAN single point, 9 runs (spin-polarised): from 8 s (24 atoms, 128 k-points, light settings) to 86 s (24 atoms, 384 k-points) on 16 vCPUs, summing to 4.6 min.", "r²SCAN relaxation, 5 runs: from 10 s (12 atoms, 7×7×7 k-mesh, spin-polarised, 7 steps) to 36 s (24 atoms, 192 k-points, spin-polarised, 6 steps) on 16 vCPUs, summing to 1.7 min.", "r²SCAN single point with band energies, 2 runs (24 atoms, 192 k-points, spin-polarised): 36 s (bands at 30 k-points) and 1.8 min (bands at 165 k-points) on 16 vCPUs (Intel Xeon).", "Together these used 2.4 vCPU-hours."]}}